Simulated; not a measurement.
{"formula": "Cs2TeI4Br2", "space_group": "I4/mmm", "property": "refractive index and optical absorption", "method": {"name": "r²SCAN+rVV10 by independent particles, moved to HSE06's gap, without excitons, local fields, phonons or spin–orbit coupling", "program": "dft", "known_error": "In our tests on 54 crystals with direct gaps over 1.2 eV, it missed the refractive index measured below the gap by 3% on average, while Abbe numbers were about a quarter too high, and absorption near the edge was often only half the measured."}, "notes": ["The onsets share the error of HSE06's gap. In our tests on 150 semiconductors to which it gave 1 to 4 eV, HSE06 missed the measured gap by 0.3 eV on average, and was up to about 1 eV too narrow in ionic ones.", "Coordinates of k are in the reciprocal axes of the conventional cell.", "The remaining notes are on the crystal's structure and ground state.", "The gap of a halide in r²SCAN+rVV10 is typically 25 to 35% too narrow, by our tests.", "With spin–orbit coupling a gap in r²SCAN+rVV10 is usually too narrow, so it needn't be nearer the real one than the gap without."], "caution": "Some of these results are doubtful; see the notes after them.", "structure": {"cell": {"a": 8.169, "c": 11.219}, "sites": [["Cs", "4d", 0, 0.5, 0.25], ["Te", "2a", 0, 0, 0], ["I", "8h", 0.2547, 0.2547, 0], ["Br", "4e", 0, 0, 0.2426]], "relaxed_in": "r²SCAN+rVV10", "starting_structure": "a calculated one from the Open Quantum Materials Database"}, "values": {"refractive_index_at_long_wavelengths": 2.42, "electronic_permittivity": 5.84, "refractive_index_at_589_nm": 2.97, "refractive_index_at_589_nm_by_polarisation": {"across c": 3.18, "along c": 2.49}, "birefringence_at_long_wavelengths": 0.276, "birefringence_at_589_nm": 0.697, "abbe_number": null, "onset_of_direct_absorption_at_1_per_μm_eV": 2.29, "onset_above_band_gap_eV": 0.44, "onset_of_direct_absorption_at_10_per_μm_eV": 2.36, "direct_absorption_at_589_nm_per_μm": 0, "efficiency_of_an_ideal_solar_cell_0.5_μm_thick_by_direct_absorption_percent": 12.8}, "ground_state": {"method": "r²SCAN+rVV10", "program": "dft", "energy_above_hull_meV_per_atom": 8, "magnetic_order": "none"}, "notes_on_the_results": {"notes": ["Every transition is moved up by 0.35 eV, which makes the least direct gap 2.29 eV, as in HSE06. The band gap in HSE06 is 1.85 eV, and without phonons nothing is absorbed between the two.", "The transition across r²SCAN+rVV10's least direct gap, at the zone-boundary point k = (0.5, 0, 0.5), is allowed: its Kane energy 2|p|²/m is 1.92 eV, as a mean over polarisations (2.6 across c and 0.52 along c). Another strong transition lies only 0.03 eV higher, and isn't counted.", "The polarisations' onsets lie close together: their spread, from where one reaches 1 per μm to where all do, is 0.01 eV.", "Up to 9 eV, the mean ε₂, smoothed by 0.1 eV, has peaks of 8.0 at 2.7 eV, 8.2 at 3.6 eV and 5.9 at 7.4 eV.", "The mean index rises by 0.7129 from 656 to 486 nm, for an Abbe number of 2.8, which doesn't count, since the crystal absorbs at or near those wavelengths.", "Sunlight (AM1.5G) offers 18.3 mA/cm² above the band gap of 1.85 eV, of which a film 500 nm thick on a mirror, with no reflection at its front, absorbs 9.1 by direct transitions. With only the radiative loss of a perfect absorber with that gap, a film's efficiency would be 12.8%. With so indirect a gap a real film also absorbs with a phonon's help, as silicon does, and could be far more efficient.", "Spin–orbit coupling, which is left out, narrows the least direct gap by 0.27 eV, and may move the onsets by as much. The absorption at 589 nm could then be much stronger.", "The remaining notes are on the crystal's structure and ground state.", "The crystal's relaxation began in space group I4/m with 9 atoms in the primitive cell, and ended within 0.03 Å of the higher symmetry of space group I4/mmm."]}, "run_times": {"this_property": ["HSE06 single point with band energies (9 atoms, 3×3×3 k-mesh, bands at 4 k-points): 16 s on 16 vCPUs (AMD EPYC).", "r²SCAN+rVV10 single point with independent-particle optics (9 atoms, 4×4×4 k-mesh, 121 bands, k·p interpolation between the k-points): 60 s on 4 vCPUs (AMD EPYC).", "r²SCAN+rVV10 single point with independent-particle optics (9 atoms, 4×4×4 k-mesh, 1 k-point for the optics, 21 empty bands): 26 s on 4 vCPUs (AMD EPYC).", "Together these used 10 vCPU-minutes."]}}